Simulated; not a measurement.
{"formula": "Nb6MoIr", "space_group": "Amm2", "property": "orbital make-up of the electronic states", "method": {"name": "r²SCAN, with Löwdin's projections of the states", "program": "our DFT code", "known_error": "In our tests on 61 crystals, our DFT code and VASP agreed within 0.05 eV on a centre and 1 point on a share nine times in ten, but another choice of orbitals often changes a share by 10 to 60% of itself, and typically moves a centre by 0.1 eV, or by 0.3 for an early metal's d and 0.7 for a metal's p."}, "notes": ["Our DFT code projects the states on free atoms' orbitals, made orthogonal by Löwdin's method, and our own script averages over energy, so counts and shares are approximate.", "A shell's centre is the mean energy of the middle 80% of its filled states, over all its element's atoms, and its marks are the means around their 10% and 90% points. Its count includes its share of the bonds, so a formally empty shell has one too.", "Energies are from the Fermi level, and states are counted down to −12 eV, or −17 for Nb 4d and Mo 4d. A shell may have gaps between its marks, so its centre is a mean and needn't be a level. Weight in a distant band can pull a mark far out, and the centre too.", "Densities of states are of both spins, and are converged to about 5%, except beside narrow peaks and in dips. Those at the Fermi level are averaged over about 0.1 eV, so beside a steep edge they take in its tail.", "The rest of the states lies in shells that aren't named, such as most elements' outer s, or in no orbital, as between the atoms. Most metals' empty p shells aren't projected on, so their neighbours' counts and shares take in part of that weight.", "These states are calculated without spin–orbit coupling, which would split Ir 5d."], "structure": {"cell": {"a": 4.566, "b": 6.483, "c": 9.205}, "sites": [["Nb", "2a", 0, 0, 0], ["Nb", "2b", 0.5, 0, 0.2493], ["Nb", "4d", 0, 0.2497, 0.2501], ["Nb", "4e", 0.5, 0.2468, 0.4998], ["Mo", "2a", 0, 0, 0.5], ["Ir", "2b", 0.5, 0, 0.7504]], "relaxed_in": "r²SCAN", "starting_structure": "a calculated one from the Alexandria database"}, "values": {"filled_shells": {"Nb 4d": {"electrons_per_atom": 4.2, "centre_eV": -2.06, "lower_mark_eV": -4.2, "upper_mark_eV": -0.5}, "Mo 4d": {"electrons_per_atom": 5.3, "centre_eV": -2.05, "lower_mark_eV": -3.9, "upper_mark_eV": -0.6}, "Ir 5d": {"electrons_per_atom": 7.8, "centre_eV": -3.6, "lower_mark_eV": -4.5, "upper_mark_eV": -1.7}}, "states_at_the_fermi_level_per_eV_per_atom": 0.51, "mean_states_per_eV_per_atom_in_ranges_from_the_fermi_level": {"−1.5 to 0 eV": 1.14, "−0.3 to 0 eV": 0.73, "0 to 0.3 eV": 0.45, "0 to 1.5 eV": 0.71}, "shares_at_the_fermi_level_percent": {"Nb 4d": 65, "Mo 4d": 10, "Ir 5d": 6, "the rest": 19}, "states_at_the_fermi_level_per_eV_per_atom_of_its_element": {"Nb 4d": 0.44, "Mo 4d": 0.39, "Ir 5d": 0.25}}, "ground_state": {"method": "r²SCAN", "program": "our DFT code", "energy_above_hull_meV_per_atom": 25, "magnetic_order": "none"}, "notes_on_the_results": {"notes": ["Within 1.5 eV of the Fermi level the density of states, per eV and atom and averaged over about 0.1 eV, is highest (1.43) at −0.65 eV. Within 1.5 eV of the Fermi level it is lowest (0.44) at +0.15 eV."]}, "run_times": {"this_property": ["Our DFT code, r²SCAN single point with density of states (8 atoms, 392 k-points, 2,535-point k-mesh for the density of states): 38 s on 16 vCPUs (AMD EPYC)."]}}